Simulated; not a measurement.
{"molecule": "NbOCl", "what": "The cross section and rate for the ionisation of chlorooxoniobium by electrons, with its polarisability, in the gas", "formula": "ClNbO", "about": "Each species is calculated as one molecule in vacuum, in its lowest form found. Molecules are chosen to fill series, and some have never been made.", "series": ["The ions of MOCl, in the gas", "The ions of Nb(O)X, in the gas", "The ions of NbOₙCl, in the gas", "The ions of NbOClₙ, in the gas"], "method": {"structure": "The lowest form found of the neutral, a triplet, from starts that the learned potential OrbMol-v2 proposed. It was relaxed in ωB97X-D3(BJ), in PySCF.", "cross_section": "The binary-encounter-Bethe (BEB) model of Kim and Rudd (Phys. Rev. A 50, 3954), a formula with no fitted constant, on the binding and kinetic energies of Hartree–Fock orbitals from PySCF 2.15.1. Those are in def2-TZVP. The level with the largest share (93%) of the orbital that ωB97X-D3(BJ)'s ion lacks is moved to ωB97M-V's vertical ionisation energy, as is any that lies above that, and the others keep Hartree–Fock's energies, which are often too deep. The rates depend strongly on those levels, so they're rougher than the peak. It's the total over all the ions that a collision gives, but leaves out excitation followed by autoionisation. Orbitals of like energies are listed together. Atoms beyond Ne have that basis uncontracted, and SBKJC core potentials, after Huo and Kim (Chem. Phys. Lett. 319, 576). Ionisation from those cores is left out.", "on_G₀W₀'s_levels": "The same sum, on ωB97X-D3(BJ)'s orbitals in that basis, with their binding energies from PySCF's G₀W₀ (density-fitted, by analytic continuation), and with no level moved. Each estimates a band of the photoelectron spectrum, without spin–orbit coupling, though beyond about 20 eV a real band often breaks up into satellites. Levels that DFT puts deeper than 40 eV only keep DFT's energies, and are marked so. A level's make-up is Löwdin's, in the free atoms' orbitals. Each spin has levels of its own, which only roughly stand for the ion's multiplets.", "dipole_and_polarisability": "ωB97M-V without its VV10 term, in PySCF, with all electrons in x2c-TZVPPall and diffuse functions. The polarisability is the electronic part alone, from the dipole in small static fields."}, "checks_against_measurements": ["On 1 measured peak cross section of a transition metal's compound, BEB on Hartree–Fock's levels is off by 0.30 Å² (2.0%), but that is too few to judge. BEB on G₀W₀'s levels is off by 9.7%.", "The rates, and the cross sections away from the peak, aren't checked.", "On 23 measured first photoelectron bands of transition metals' compounds (mostly closed shells), G₀W₀ is off by a mean of 0.25 eV (2.6%) and at most 0.7 eV, which passes the limit of 5% that was set beforehand. Their deeper levels aren't checked.", "On 16 measured polarisabilities (of hydrides, halides, three metallocenes and OsO4), ωB97M-V is off by a mean of 0.31 Å³ (3.6%), which passes the limit of 6% that was set beforehand, as do its trends. It had no case like this one, so this counts as unchecked."], "vertical_ionisation_energy_eV": {"ωB97M-V": 8.03, "PBE0-D3(BJ)": 8.08, "r²SCAN-D4": 8.02, "B2GP-PLYP-D3(BJ)": 7.87, "CCSD(T)": 7.93}, "Hartree–Fock_orbitals_[binding_eV,kinetic_eV,electrons]": [[9.0, 32.5, 1], [10.0, 42.8, 1, "moved to the ionisation energy"], [12.0, 30.6, 1], [12.2, 27.1, 1], [12.3, 22.6, 1], [12.7, 38.5, 1], [12.8, 26.7, 1], [13.2, 31.7, 1], [13.2, 48.7, 1], [13.9, 46.2, 1], [14.3, 58.0, 2], [14.4, 47.7, 1], [14.6, 53.2, 1], [28.5, 16.0, 2], [31.7, 80.8, 1], [32.8, 83.2, 1], [44.8, 46.1, 2], [48.3, 45.2, 3], [48.9, 44.9, 1], [75.1, 30.9, 1], [77.4, 30.5, 1], [559.3, 794.6, 2]], "BEB_cross_section_Å²": {"10 eV": 0.271, "12 eV": 0.622, "15 eV": 1.8, "20 eV": 4.04, "30 eV": 6.76, "50 eV": 8.85, "70 eV": 9.33, "100 eV": 9.11, "200 eV": 7.3, "500 eV": 4.33, "1000 eV": 2.64}, "its_peak": {"eV": 74, "Å²": 9.34}, "BEB_rate_coefficient_for_Maxwellian_electrons_m³_per_s": {"kT = 2 eV": {"value": 3.9e-16, "with_the_methods'_highest_and_lowest_ionisation_energies": [3.8e-16, 4.1e-16]}, "kT = 3 eV": {"value": 2.6e-15, "with_the_methods'_highest_and_lowest_ionisation_energies": [2.6e-15, 2.7e-15]}, "kT = 5 eV": {"value": 1.5e-14, "with_the_methods'_highest_and_lowest_ionisation_energies": [1.5e-14, 1.5e-14]}, "kT = 10 eV": {"value": 7.1e-14, "with_the_methods'_highest_and_lowest_ionisation_energies": [7e-14, 7.1e-14]}}, "on_G₀W₀'s_levels": {"G₀W₀_levels_[binding_eV,kinetic_eV,electrons,make-up]": [[8.0, 33.1, 1, "62% Nb 4d, 28% Nb 5s"], [8.2, 43.5, 1, "81% Nb 4d"], [11.3, 32.1, 2, "80% Cl 3p"], [11.5, 23.7, 1, "90% Cl 3p"], [11.8, 25.2, 1, "80% Cl 3p"], [12.1, 36.3, 2, "60% Cl 3p, 29% O 2p"], [12.7, 55.9, 3, "68% O 2p, 23% Nb 4d"], [12.9, 57.8, 1, "56% O 2p, 24% Nb 4d"], [13.2, 43.4, 2, "43% O 2p, 30% Cl 3p"], [24.0, 16.2, 2, "91% Cl 3s"], [27.2, 84.0, 2, "79% O 2s"], [40.8, 45.6, 2, "98% Nb 4p", "DFT's"], [42.6, 45.1, 3, "96% Nb 4p", "DFT's"], [43.3, 44.9, 1, "90% Nb 4p", "DFT's"], [67.2, 30.9, 2, "98% Nb 4s", "DFT's"], [523.1, 793.8, 2, "100% O 1s", "DFT's"]], "BEB_cross_section_Å²": {"8 eV": 0.00199, "10 eV": 0.393, "12 eV": 0.873, "15 eV": 2.53, "20 eV": 5.0, "30 eV": 7.96, "50 eV": 10.2, "70 eV": 10.6, "100 eV": 10.3, "200 eV": 8.17, "500 eV": 4.81, "1000 eV": 2.92}, "its_peak": {"eV": 72, "Å²": 10.6}, "BEB_rate_coefficient_for_Maxwellian_electrons_m³_per_s": {"kT = 2 eV": 5.4e-16, "kT = 3 eV": 3.5e-15, "kT = 5 eV": 1.9e-14, "kT = 10 eV": 8.5e-14}, "agreement": "Its first level, at 7.98 eV, is 1% below ωB97M-V's vertical ionisation energy without its spin–orbit shift. Its peak is 14% above that on Hartree–Fock's levels, and its rate at kT = 3 eV is 34% above theirs."}, "in_ωB97M-V": {"dipole_moment_D": 4.53, "mean_polarisability_Å³": 10.6}, "atoms_in_ωB97X-D3(BJ)_Å": "Nb 0.000 0.000 0.000; O -0.261 -1.650 0.158; Cl 1.847 0.943 1.045", "run_times": ["ωB97X-D3(BJ) relaxations of a neutral species, with its vibrations, and its single points in four functionals and with spin–orbit coupling, and its ions at that structure, its Hartree–Fock orbitals and its dipole in small fields, in PySCF (3 atoms): 600 s on 4 vCPUs (AMD EPYC).", "ωB97X-D3(BJ) single points of a neutral and its cation, with the neutral's Hartree–Fock orbitals and G0W0 levels, in PySCF (3 atoms): 44 s on 4 vCPUs (AMD EPYC)."]}